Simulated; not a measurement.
{"formula": "HgCd3S4", "space_group": "P-43m", "property": "lattice thermal conductivity", "of": {"temperature_K": 600}, "method": {"name": "the phonons' Boltzmann equation with three-phonon, four-phonon and isotope scattering, and wave-like tunnelling between branches, on forces from r²SCAN+rVV10", "program": "The DFT code, phono3py 4.13 and FourPhonon 1.3, with our own scripts for the force constants", "known_error": "In our tests near 300 K, some in PBEsol, crystals that were too anharmonic for this method or had imaginary modes came out at 0.3 to 4 times the measured value."}, "notes": ["Hg and Cd are ordered here on sites with like surroundings, over which a real sample may mix them at random. The conductivity is the ordered model's. Scattering by disorder is left out, so the disordered alloy's may be several times lower, above all where it mixes unlike masses.", "Wavevectors q are in the reciprocal axes of the conventional cell.", "The values leave out spin–orbit coupling.", "The remaining notes are on the crystal's structure and ground state.", "Without spin–orbit coupling, a narrow gap in r²SCAN+rVV10 of a compound of Sb, Te, Hg or Tl can be too wide as well as too narrow."], "caution": "Some of these results are doubtful; see the notes after them.", "values": {"conductivity_W_per_m_K": null}, "structure": {"cell": {"a": 5.861}, "sites": [["Hg", "1a", 0, 0, 0], ["Cd", "3c", 0, 0.5, 0.5], ["S", "4e", 0.2518, 0.2518, 0.2518]], "relaxed_in": "r²SCAN+rVV10", "starting_structure": "a calculated one from the Alexandria database"}, "ground_state": {"method": "r²SCAN+rVV10", "program": "dft", "energy_above_hull_meV_per_atom": 15, "magnetic_order": "none"}, "notes_on_the_results": {"notes": ["The conductivity isn't settled, since in displacements as large as thermal motion's at 600 K the cubic forces are 34.2% of the harmonic ones, and we trust force constants of the lattice at rest only up to 30%. Its phonons' widths are on average 7.3% of their frequencies. The fitted force constants give no imaginary phonon.", "The solution itself came to 0.86 W/(m K), as a mean over directions. That and the figures below may be far off, and count as no values. In our tests, crystals that were too anharmonic mostly came out at 0.4 to 0.9 times their measured conductivities, but CuI at 4 times. The force constants were fitted to the forces in 78 randomly displaced supercells, with Born charges found by perturbation theory with r²SCAN.", "The heat capacity is 1.61 MJ/(m³ K). In displacements as large as classical thermal motion's, the cubic forces are 34% of the harmonic ones. The strongest bonds set that figure, which says little of a loosely held atom. Over all the modes, most of which carry little heat, the phonons' widths are on average 7.3% of their frequencies, and would be 3.1% without four-phonon scattering. Four-phonon collisions make 52% of the scattering of those that carry the heat.", "Half of the heat is carried by phonons below 53 cm⁻¹, and nine tenths below 116, in a spectrum that reaches 300 and whose widest gap runs from 136 to 218. Half is carried by free paths of over 4.1 nm, in modes that hold 3.4% of the heat capacity. Half is carried by phonons that are faster than 1.5 km/s, and half by those that live longer than 2.8 ps. These medians follow whichever modes still carry the heat, so more scattering can raise them.", "By frequency, in steps of 20 cm⁻¹ from zero, the shares of the heat are 25, 10, 25, 12, 10, 10 and 5%, with 3% above 140. By branch, counted from the lowest at each wavevector, the first 6 carry 15, 14, 5, 1, 4 and 9%, and the other 18 together 51%.", "These are the 8 modes with the largest shares of the heat on this mesh of 1,331 wavevectors, each with its number of equivalent wavevectors, its frequency, speed and lifetime, and their joint share: branch 2 at q = (1/11, 0, 0), ×6, 10 cm⁻¹, 1.8 km/s, 52 ps, 4.1%; branch 1 at q = (1/11, 0, 0), ×6, 10 cm⁻¹, 1.8 km/s, 52 ps, 4.1%; branch 2 at q = (1/11, 1/11, 0), ×12, 17 cm⁻¹, 2.0 km/s, 21 ps, 3.5%; branch 3 at q = (1/11, 0, 0), ×6, 19 cm⁻¹, 3.5 km/s, 9.8 ps, 2.9%; branch 1 at q = (2/11, 1/11, 0), ×24, 16 cm⁻¹, 1.7 km/s, 13 ps, 2.5%; branch 1 at q = (1/11, 1/11, 0), ×12, 8 cm⁻¹, 1.1 km/s, 43 ps, 2.4%; branch 9 at q = (3/11, 2/11, 1/11), ×48, 75 cm⁻¹, 3.0 km/s, 1.7 ps, 1.9%; branch 9 at q = (2/11, 2/11, 1/11), ×24, 65 cm⁻¹, 3.3 km/s, 2.8 ps, 1.8%. The modes nearest Γ also stand for the longer waves that the mesh misses, so their shares, and those of the lowest frequencies, depend on the mesh. The four-phonon rates are sampled at random, so the lifetime and share of a mode that is scattered mostly that way can be far off.", "It would be 170% higher without four-phonon scattering, the same with one isotope of each element, and 2% lower by relaxation times, which treat every collision as resisting the flow. The rise without four-phonon scattering is more than those collisions' share suggests, partly since it rests on modes with little other scattering, which are sampled coarsely. Tunnelling between modes gives 20% of it, or 0.17 W/(m K), which is left out of the shares of the heat above. Our own correction for the longest sound waves, which phono3py's mesh samples poorly, gives 6% of the conductivity. In grains of 100 nm, whose walls scatter every phonon, it is 0.78 W/(m K), or 91% as much. Of the heat in those grains, tunnelling aside, half is carried below 56 cm⁻¹ and nine tenths below 119, and the lowest three branches carry 27%. Tunnelling isn't calculated again for the mean values without four-phonon scattering, with one isotope of each element and in grains, but is held at 0.17 W/(m K).", "By the fitted force constants, the lowest optical mode at Γ is 31 cm⁻¹, with 50% of its kinetic energy on Hg and 40% on Cd; and the lowest mode of the waves that double the cell, at R, is 24 cm⁻¹, with 75% of its kinetic energy on Hg and 16% on Cd. Under 40 cm⁻¹ the fit can be off by tens of cm⁻¹, and can hide a weak instability.", "At 600 K its phonons are strongly damped. Heat then also shifts their frequencies, which is left out, and can change the value by a third or more.", "A separate calculation of its harmonic spectrum, by frozen waves, found no imaginary mode at its own wavevectors."]}, "run_times": {"this_property": ["Drawing of randomly displaced supercells: 1 s on 4 vCPUs (AMD EPYC).", "r²SCAN+rVV10 single point, 56 runs: from 9 s (40 atoms, 6 k-points) to 19 s (40 atoms, 9 k-points) on 16 vCPUs (AMD EPYC), summing to 11 min.", "r²SCAN+rVV10 single point, 26 runs: from 14 s (24 atoms, 2×2×2 k-mesh) to 24 s (40 atoms, 4 k-points) on 4 vCPUs (AMD EPYC), summing to 9.1 min.", "r²SCAN DFPT permittivity and Born charges with their ground state (8 atoms, 108 k-points, 500-point k-mesh for the density and further k-points of its own for the field's response): 65 s on 4 vCPUs (AMD EPYC).", "phono3py and FourPhonon, phonon Boltzmann transport with three-phonon scattering and randomly sampled four-phonon processes, after a fit of force constants to given forces (8 atoms, 1,331 three-phonon q-points): 60 s on 16 vCPUs (AMD EPYC).", "Together these used 4.0 vCPU-hours."]}}